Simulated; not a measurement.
{"material": "amorphous Si₆₅Al₃₅ oxynitride with 22% N", "family": "silicate glasses and oxynitrides", "design": {"base": "Si", "second": "Al", "second_percent": 35, "third": null, "third_percent": 0, "fourth": null, "fourth_percent": 0, "nitrogen": 22}, "nominal_atomic_percent": {"Al": 13.24, "N": 13.68, "O": 48.5, "Si": 24.58}, "method": "One cell of this glass, which learned potentials quenched from the melt and DFT then relaxed. One cell's values scatter about the glass's. Springs kept the hot anions from pairing. So fast a quench leaves more disorder than a real glass has, and the composition may really crystallise or unmix. VASP then calculated the cells in r²SCAN+rVV10 at one k-point, without spin. A cell counts as relaxed if no force is over 0.15 eV/Å. A learned potential proposes how the ions follow a strain or a field, and directions in which it slides are pinned. That can leave one cell's modulus a fifth too high. The moduli are Voigt's averages, an upper bound. Neighbours are counted within 1.32 times the cation's usual distance to its three nearest anions, and their means are over the cations. The mean bond length averages each kind of bond's median. The formation energy is from the elements' crystals and molecules, whose runs had their own cutoff and k-meshes, with no correction. The electrons' responses are plain r²SCAN's. The spectrum is of independent electrons on a finer mesh, with the empty bands raised by HSE06's shift. Tauc's line is fitted where α is 30,000 to 200,000 per cm, and no gap is given where it ends well below the cells' lowest transitions. The index is at 633 nm, from ε∞ in a finite field, with that spectrum's dispersion.", "check_against_measurements": {"summary": "Against measurements on dense films and bulk glasses of oxides and oxynitrides, this method's mean error, and its root-mean-square error in a change, were: density 1% low and 5% (45 cases); Young's modulus 18% low and 21% (29 cases); index 1% high and 3% (34 cases); dielectric constant κ 3% low and 37% (76 cases); Tauc gap 13% low and 23% (31 cases, and 1 with no value). Over amorphous materials of all sorts, they were 1% high and 2% for 50 bond lengths, and 1% high and 13% for 53 coordination numbers. No formation energy or thermal conductivity was compared.", "properties": {"density": {"bar": "met", "least_change_taken_as_resolved": "12%"}, "Young's modulus": {"bar": "missed, with an error in a change of 21% (23% among films), against a bar of 11% and 64% for predicting no change", "least_change_taken_as_resolved": "26%"}, "refractive index": {"bar": "missed, with an error in a change of 4.1% among films, against a bar of 3.5% and 19% for predicting no change", "least_change_taken_as_resolved": "7%"}, "dielectric constant κ": {"bar": "missed, with an error in a change of 37% (45% among films), against a bar of 15% and 90% for predicting no change", "least_change_taken_as_resolved": "45%"}, "Tauc gap": {"bar": "missed, with an error in a change of 23%, against a bar of 9% and 39% for predicting no change", "least_change_taken_as_resolved": "26%"}, "mean bond length": {"bar": "missed, with an error in a change of 2.7% among films, against a bar of 2% and 22% for predicting no change", "least_change_taken_as_resolved": "4%"}, "mean coordination number": {"bar": "missed, with an error in a change of 13% (15% among films), against a bar of 10% and 69% for predicting no change", "least_change_taken_as_resolved": "17%"}}}, "atoms_in_the_cell": {"Al": 14, "N": 14, "O": 50, "Si": 25}, "density_g_per_cm3": 2.839, "youngs_modulus_gpa": 135.929, "mean_coordination": 4.179, "mean_bond_length_angstrom": 1.723, "formation_energy_ev_per_atom": -2.522, "static_dielectric_constant": 6.896, "refractive_index": 1.69, "tauc_gap_ev": 5.567, "bulk_modulus_gpa": 89.752, "shear_modulus_gpa": 54.477, "electronic_dielectric_constant": 2.807, "hse06_gap_between_levels_at_gamma_ev": 4.863, "failures": [], "structure_from_the_learned_potential": {"cubic_cell_side_angstrom": 10.682, "positions_angstrom": {"Al": [[1.608, 10.148, 10.344], [4.416, 7.861, 5.51], [6.395, 8.686, 7.989], [9.458, 5.243, 3.504], [4.833, 2.662, 2.917], [4.054, 10.563, 6.945], [6.315, 8.428, 2.994], [6.109, 3.183, 5.958], [3.609, 5.398, 7.691], [1.752, 4.057, 4.027], [8.307, 2.182, 2.047], [9.095, 7.648, 1.54], [0.814, 6.057, 5.667], [4.033, 4.638, 5.368]], "N": [[6.807, 5.199, 0.081], [9.182, 8.594, 4.842], [10.003, 6.464, 6.781], [4.521, 3.62, 6.812], [7.439, 8.161, 6.548], [6.651, 2.471, 7.609], [8.261, 5.998, 4.72], [0.773, 9.879, 3.717], [2.898, 6.91, 8.484], [2.908, 10.632, 2.246], [2.073, 5.068, 2.46], [2.932, 8.954, 9.908], [4.636, 8.825, 7.195], [9.383, 0.958, 3.006]], "O": [[7.464, 0.307, 5.999], [6.711, 9.789, 4.194], [0.178, 4.964, 4.434], [0.798, 2.565, 1.339], [2.256, 4.972, 5.502], [2.379, 9.834, 7.297], [4.306, 6.555, 0.072], [10.35, 6.508, 2.352], [3.215, 2.517, 1.795], [10.668, 9.835, 6.429], [5.155, 5.037, 8.736], [4.134, 0.657, 8.457], [9.666, 9.236, 1.603], [5.262, 0.851, 3.01], [6.262, 7.458, 9.207], [6.904, 10.362, 8.403], [10.165, 3.804, 7.239], [0.995, 2.462, 3.923], [9.562, 2.127, 5.459], [2.407, 4.162, 8.081], [6.878, 5.225, 2.72], [4.962, 0.559, 0.44], [9.505, 4.398, 0.493], [1.104, 7.705, 5.194], [4.659, 4.35, 1.668], [0.748, 0.152, 1.145], [2.095, 7.87, 2.568], [3.74, 3.488, 4.045], [2.538, 1.096, 10.489], [7.628, 7.626, 2.387], [0.862, 1.453, 7.18], [0.422, 2.946, 9.584], [0.488, 10.241, 9.057], [6.428, 2.211, 4.51], [8.499, 5.156, 8.754], [5.139, 9.08, 1.969], [6.596, 2.853, 1.865], [5.904, 4.721, 5.007], [4.177, 6.271, 6.173], [8.948, 6.924, 10.674], [5.693, 7.236, 4.225], [4.73, 2.732, 9.704], [3.479, 8.971, 4.47], [1.61, 6.806, 0.402], [2.472, 4.304, 10.583], [8.983, 1.961, 0.459], [9.163, 3.452, 3.128], [0.386, 5.437, 9.067], [4.771, 0.57, 5.581], [9.051, 1.338, 7.864]], "Si": [[2.367, 9.31, 3.304], [6.282, 4.439, 1.465], [5.277, 3.329, 8.274], [1.437, 4.214, 9.307], [10.374, 10.376, 2.424], [6.002, 0.626, 4.585], [5.653, 6.161, 9.882], [7.844, 9.429, 5.482], [7.482, 0.971, 7.639], [10.253, 2.916, 0.282], [4.546, 10.532, 1.839], [1.986, 1.353, 1.452], [8.507, 5.441, 10.356], [1.345, 6.544, 2.001], [4.127, 1.238, 9.915], [2.893, 7.24, 10.185], [3.217, 8.555, 8.22], [10.087, 2.226, 3.94], [8.737, 7.171, 5.87], [10.105, 2.224, 6.983], [6.698, 5.875, 4.191], [0.863, 10.55, 7.55], [9.899, 5.257, 7.937], [0.141, 8.991, 5.041], [3.001, 4.175, 1.399]]}}, "structure_relaxed_by_dft": {"cubic_cell_side_angstrom": 10.669, "positions_angstrom": {"Al": [[1.597, 10.138, 10.327], [4.42, 7.854, 5.502], [6.384, 8.676, 7.99], [9.439, 5.225, 3.505], [4.83, 2.656, 2.926], [4.049, 10.559, 6.932], [6.306, 8.415, 2.984], [6.105, 3.194, 5.952], [3.59, 5.374, 7.658], [1.756, 4.045, 4.037], [8.291, 2.161, 2.041], [9.088, 7.629, 1.53], [0.817, 6.053, 5.656], [4.032, 4.641, 5.349]], "N": [[6.791, 5.195, 0.078], [9.17, 8.59, 4.84], [10.002, 6.463, 6.774], [4.521, 3.648, 6.808], [7.423, 8.153, 6.545], [6.636, 2.468, 7.598], [8.257, 5.983, 4.731], [0.779, 9.884, 3.722], [2.896, 6.894, 8.471], [2.911, 10.626, 2.25], [2.077, 5.069, 2.472], [2.919, 8.944, 9.896], [4.629, 8.816, 7.192], [9.365, 0.948, 3.004]], "O": [[7.456, 0.312, 5.991], [6.702, 9.776, 4.188], [0.181, 4.957, 4.426], [0.793, 2.562, 1.336], [2.253, 4.965, 5.518], [2.376, 9.825, 7.287], [4.284, 6.54, 0.089], [10.325, 6.482, 2.348], [3.213, 2.516, 1.798], [10.65, 9.835, 6.423], [5.136, 5.04, 8.731], [4.131, 0.674, 8.438], [9.678, 9.207, 1.61], [5.27, 0.848, 2.997], [6.247, 7.455, 9.21], [6.901, 10.348, 8.395], [10.157, 3.806, 7.222], [0.997, 2.45, 3.918], [9.548, 2.12, 5.453], [2.407, 4.134, 8.078], [6.902, 5.202, 2.715], [4.958, 0.558, 0.432], [9.475, 4.379, 0.483], [1.106, 7.703, 5.19], [4.66, 4.344, 1.681], [0.758, 0.146, 1.15], [2.073, 7.87, 2.559], [3.719, 3.478, 4.046], [2.536, 1.1, 10.475], [7.616, 7.613, 2.37], [0.876, 1.464, 7.162], [0.414, 2.924, 9.566], [0.477, 10.24, 9.044], [6.414, 2.223, 4.501], [8.481, 5.151, 8.728], [5.137, 9.064, 1.951], [6.59, 2.838, 1.856], [5.89, 4.718, 4.986], [4.174, 6.271, 6.152], [8.943, 6.912, 10.649], [5.696, 7.227, 4.212], [4.73, 2.744, 9.703], [3.491, 8.952, 4.453], [1.591, 6.791, 0.401], [2.467, 4.297, 10.579], [8.962, 1.935, 0.451], [9.149, 3.44, 3.119], [0.387, 5.42, 9.065], [4.762, 0.576, 5.565], [9.047, 1.343, 7.859]], "Si": [[2.367, 9.303, 3.301], [6.281, 4.426, 1.462], [5.276, 3.338, 8.266], [1.436, 4.19, 9.303], [10.368, 10.362, 2.426], [6.001, 0.632, 4.573], [5.631, 6.156, 9.877], [7.833, 9.419, 5.479], [7.475, 0.978, 7.638], [10.23, 2.898, 0.277], [4.543, 10.517, 1.831], [1.988, 1.353, 1.455], [8.486, 5.431, 10.333], [1.336, 6.53, 2.0], [4.122, 1.248, 9.899], [2.876, 7.23, 10.173], [3.211, 8.54, 8.211], [10.07, 2.214, 3.933], [8.728, 7.165, 5.874], [10.1, 2.226, 6.974], [6.702, 5.867, 4.182], [0.863, 10.547, 7.539], [9.892, 5.257, 7.927], [0.139, 8.99, 5.035], [3.0, 4.174, 1.408]]}}, "run_times": ["melt and quench on the learned potential PET-MAD-S 1.6 (with VASP's single points, to correct its pressure), 6 runs (98 to 103 atoms): 2,656 to 6,568 s each on 4 vCPUs (AMD EPYC, Intel Xeon).", "r²SCAN+rVV10 relaxation in VASP, 6 runs (98 to 103 atoms): 191 to 357 s each on 16 vCPUs (AMD EPYC, Intel Xeon).", "r²SCAN response to a field in VASP, 4 runs (98 to 103 atoms): 632 to 1,000 s each on 16 vCPUs (AMD EPYC, Intel Xeon).", "r²SCAN+rVV10 force constants in VASP, 4 runs (98 to 103 atoms): 427 to 873 s each on 16 vCPUs (AMD EPYC).", "r²SCAN+rVV10 elastic constants in VASP, 6 runs (98 to 103 atoms): 552 to 1,235 s each on 16 vCPUs (AMD EPYC).", "HSE06 levels in VASP, 4 runs (98 to 103 atoms): 87 to 157 s each on 16 vCPUs (AMD EPYC).", "r²SCAN optical spectrum in VASP, 4 runs (98 to 103 atoms): 523 to 913 s each on 16 vCPUs (AMD EPYC).", "r²SCAN response to a field in VASP (again, by damped steps, as the Born charges had missed their sum rule) (103 atoms): 2,005 s on 16 vCPUs (AMD EPYC)."]}